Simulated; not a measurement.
{"title": "A matched pair for the selective deposition of Ru: RuO₄, with no inhibitor, on Ru(0001) and on Si₂N₂O", "precursor": "RuO₄ [ruthenium tetroxide]", "co-reactant": "H₂ [hydrogen]", "series": ["Selective deposition: each precursor, with no inhibitor, on two surfaces. The first is bare Ru(0001), and the second is amorphous Si₂N₂O with 1.7 NH₂, 3.4 OH and 3.4 NH per nm²", "Selective deposition: RuO₄ [ruthenium tetroxide], with no inhibitor, on two surfaces. The first is bare Ru(0001), and the second is each member in turn"], "method": "Plane-wave PAW DFT, on periodic slabs. Learned potentials quenched any glass and proposed the poses and paths, and r²SCAN+rVV10 refined the lowest, so it gives the structures, bond lengths and charges. The other functionals' energies are single points on those structures, with hybrids only where the slab has a gap. A lower pose or path may exist, and only a few sorts of first reaction were searched.", "known_errors": "Such calculations failed our test of whether they predict a measured selectivity. A kinetic rule, which we fixed beforehand, turned their energies into a call of growth on one surface, on the other, or with no selectivity. It was right for 22 of 50 published cases (44%), where always saying “no selectivity” is right for 25. Of the 25 selective cases it got 6 and had 3 backwards, and it called 9 of the other 25 selective. Where all the functionals agreed it was right for 19 of 38. On 24 further cases it got 11, as does that same guess. This tests the slabs, the energies and that rule together, and says nothing of any one energy's accuracy. The simpler comparisons of rates that are given here weren't tested themselves, and neither they nor the methods' agreement should be read as a forecast of whether or where a film grows. Each surface is one small, ideal patch, which is taken to stay as it is. A rate is that of the most reactive site that was found, however scarce, so a face with few such sites can seem as reactive as one with many. Steps, grain boundaries, dirt, later reactions, the precursor's decomposition in the gas and the growth of nuclei are left out, so a ratio of first steps' rates isn't a film's selectivity. This method's transition states missed our check against measurements: r²SCAN+rVV10 put 18 of 19, mostly of small molecules on silicon and metals, lower against the gas than experiments do, and was off by 0.38 eV on average (76% of their mean size, or 3.7 decades in a rate at 250 °C), and rev-vdW-DF2 by 0.30 eV (59%). A second check judged r²SCAN+rVV10's mean errors by pass marks that we fixed beforehand. Its measurements are mostly of small molecules, and its desorptions mostly of weakly bound ones, near 200 K. The 55 free-energy barriers to desorption from metals were 22% off, mostly too high, which passes, but is no better than guessing one value for all (rev-vdW-DF2 was 30% off, mostly too low, and misses). Without Au and Ag r²SCAN+rVV10's error is 32%, which would miss. The 31 on bare oxides and graphite were 18% off, which passes (rev-vdW-DF2 was 29% off, and misses). The 20 prefactors of desorption were 1.5 decades off, mostly too high, which only just passes, but is no better than guessing one value for all. The 16 free-energy barriers to a first reaction on metals were 26% off, mostly too low, which misses (rev-vdW-DF2 was 26% off, mostly too low, and misses). The 14 free-energy barriers to a layer's decomposition on metals were 51% off, mostly too high, which misses, and is no better than guessing one value for all (rev-vdW-DF2 was 50% off, and misses). The worst was four times too high, in a perfect layer that left its fragments no free site, and 3 more layers gave no value. The 10 chances that a precursor reacts at a collision were 4.2 decades off, too high in 8, which misses, and is no better than guessing one value for all (rev-vdW-DF2 was 4.0 decades off, too high in 8, and misses). About half of those references are our estimates from the dose that saturates a face, whereas the calculation is for its best site. The 12 chances that H₂ or CH₄ reacts at a collision with a metal were 1.6 decades off, too high in 12, which passes (rev-vdW-DF2 was 1.0 decades off, too high in 10, and passes). The 43 full layers' densities were 27% off, which misses. On metals the outcome was right for 42 of 43 molecules that react on heating, and 18 of 27 that leave whole, which misses. Another 5 of its slowest cases hadn't ended. No rate was checked for a precursor of Mo, Ru or Hf, on a native oxide, or for any precursor on a layer. The Si₂N₂O slab isn't in its lowest form. The values here count from the slab as it was prepared, unless they say otherwise.", "definitions": "Energies are electronic ones, in eV, with no zero-point term. A binding energy, a top and a reaction energy count from the surface and the molecule apart, and are negative where they lie lower. A reaction's top is its highest saddle, or what stands in for one, and its products may lie higher still. Its barrier is that top above the whole molecule's bound state, as it's given. No barrier was searched between that state and the gas or a path's start, so the desorption barrier is taken as the binding's size. A reaction's values are those of the site where its path was followed, and its product may lie lower at another. A table of the fastest reaction's rates takes each method's own fastest at each temperature. A star marks what is bound to the surface, and ·H a molecule or ligand that has taken up a hydrogen.", "rates": {"about": "Rates are by transition-state theory, from each named method's energies on r²SCAN+rVV10's structures, with a value for each temperature. The spread is the range of the methods' logarithms. rev-vdW-DF2 and optB88-vdW are close kin, so their agreement shows little. Gases are ideal, with their translation, rigid rotation, symmetry number and spin. Calculated vibrations are r²SCAN+rVV10's harmonic ones, of the whole molecule and of the surface's light atoms that it engages. A small imaginary one counts as real, and any under 50 cm⁻¹ is raised to that. Estimated vibrations come from a rule of ours, which turns a gas's rigid motions into soft vibrations and is fitted to calculated ones, so their prefactors are only typical ones. On 919 calculated states, most of them outside that fit, it misses the free energy's thermal part by 12% on average (about 13-fold in a rate at 280 °C), and by far more with bulky ligands, so it's shifted to match a like calculated state where there is one. Every site is taken to cover 0.2 nm², to match the calculated one, to ignore its neighbours and to trap each molecule that strikes it while it's empty. Desorption follows from that by detailed balance. “At once” marks a constant over kT/h, about 10¹³ s⁻¹, where this theory fails and no spread is given. A reaction's rate is how fast an unreacted site is converted for good, if that were its only reaction. A product can fall back until its by-product leaves, or until a further step uses it up, which is assumed to take a second. Only the time that a site spends unreacted is counted, so a rate can exceed that step's. An H atom that splits off an arriving molecule on a metal is assumed not to return. The rate includes the wait for a molecule, so it can't exceed the collisions, and methods that all reach that limit may still differ on the barrier. Tunnelling, other conformers and a weakly bound molecule's free gliding are left out, so the spread isn't the whole error. These are single steps on an ideal face, and not rates of growth.", "celsius": [150, 250, 350], "pressures_Pa": {"precursor": 10, "co-reactant": 100}}, "surfaces": {"Ru(0001)": {"is": "bare Ru(0001)", "work_function_eV": {"r²SCAN+rVV10": 5.15}}, "Si₂N₂O": {"is": "amorphous Si₂N₂O with 1.7 NH₂, 3.4 OH and 3.4 NH per nm²", "note": "This is one patch of 1.2 nm² of one glass, whose sites differ from each other and from other patches'. Its top has tetrahedra that share an edge, which may be unusually reactive.", "slab's_band_edges_from_the_vacuum_eV": {"r²SCAN+rVV10": {"highest_filled": -5.58, "lowest_empty": -1.13}, "HSE06-D3(BJ)": {"highest_filled": -6.24, "lowest_empty": -1.03}}}}, "precursor_on_the_clean_surfaces": {"Ru(0001)": {"cell": "1.01 nm², 64 atoms before the gas, 3×3 k-points and 540 eV", "doubts": ["Some of these results are doubtful; see the notes after them."], "whole_molecule": {"held_by": "9 bonds between its O and the face's Ru and 1 bond between its Ru and the face's Ru", "shortest_distances_Å": {"its O to the face's Ru": 2.13, "its Ru to the face's Ru": 2.78}, "its_most_stretched_bond": "Ru–O, by 17%", "bader_charge_of_the_bound_molecule_e": -1.9, "binding_energy_eV": {"r²SCAN+rVV10": -4.76, "rev-vdW-DF2": -4.09, "optB88-vdW": -4.15, "spread": "0.67 eV (14%)"}, "vibrations": "calculated", "desorption": {"log10_prefactor_per_second_at_250_C": 16.8, "log10_rate_constant_per_second": {"r²SCAN+rVV10": [-39.2, -28.5, -21.2], "rev-vdW-DF2": [-31.1, -21.9, -15.7], "optB88-vdW": [-31.9, -22.5, -16.2], "spread": [8.1, 6.6, 5.5]}}}, "fastest_reaction_by_r²SCAN+rVV10_at_250_C": {"equation": "RuO₄ → RuO₃* + O*", "doubts": ["Some of these results are doubtful; see the notes after them."], "sort": "scission of its Ru–O bond", "lengths_at_its_top_Å": {"Ru–O, parting": 2.31}, "bader_charge_of_the_gas's_atoms_at_its_end_e": -2.4, "barrier_eV": "Its top lies below the bound state that is given.", "top_eV": {"r²SCAN+rVV10": -5.26, "rev-vdW-DF2": -4.54, "optB88-vdW": -4.56, "spread": "0.72 eV (14%)"}, "reaction_energy_eV": {"r²SCAN+rVV10": -5.64, "rev-vdW-DF2": -4.83, "optB88-vdW": -4.86, "spread": "0.81 eV (14%)"}, "vibrations": "calculated", "notes_on_the_results": {"doubts": ["One of its bonds parts where no saddle was located, so its saddle is that of another stage.", "Its reaction energy is that of a lower form of the product, to which no way was calculated."]}}, "log10_rate_of_the_fastest_reaction_per_site_per_second": {"r²SCAN+rVV10": [4.3, 4.3, 4.2], "rev-vdW-DF2": [4.3, 4.3, 4.2], "optB88-vdW": [4.3, 4.3, 4.2], "spread": [0.0, 0.0, 0.0]}, "notes_on_the_results": {"doubts": ["The search for poses also met a reacted state (RuO₄ → RuO₂* + O* + O*) at about -6.7 eV in r²SCAN+rVV10, below the bound molecule and every product on the surface that is given. No path to it is given, so the molecule may be held more firmly than these values and rates suggest.", "One of its paths starts from a minimum at about -5.3 eV in r²SCAN+rVV10, which lies below the bound molecule but wasn't counted as whole. A molecule that settles there is held more firmly, and may face higher barriers, than is given."]}}, "Si₂N₂O": {"cell": "1.18 nm², 115 atoms before the gas, 1×1 k-points and 540 eV", "doubts": ["Some of these results are doubtful; see the notes after them."], "whole_molecule": {"held_by": "1 hydrogen bond between its O and the face's H", "shortest_distances_Å": {"its O to the face's H": 2.24}, "bader_charge_of_the_bound_molecule_e": -0.09, "binding_energy_eV": {"r²SCAN+rVV10": -0.57, "rev-vdW-DF2": -0.41, "optB88-vdW": -0.57, "HSE06-D3(BJ)": -0.55, "spread": "0.16 eV (28%)"}, "vibrations": "calculated", "desorption": {"log10_prefactor_per_second_at_250_C": 15.3, "log10_rate_constant_per_second": {"r²SCAN+rVV10": [9.8, 10.8, 11.5], "rev-vdW-DF2": [11.6, 12.3, 12.8], "optB88-vdW": [9.8, 10.9, 11.5], "HSE06-D3(BJ)": [10.0, 11.0, 11.7], "spread": [1.8, 1.5, 1.3]}}}, "fastest_reaction_by_r²SCAN+rVV10_at_250_C": {"equation": "O–H* + RuO₄ → O–RuO₃(OH)*", "doubts": ["Some of these results are doubtful; see the notes after them."], "sort": "addition of the face's O–H to its oxo ligand", "lengths_at_its_top_Å": {"O–H, parting": 1.3, "H–O, forming": 1.13, "Ru–O, forming": 2.25}, "bader_charge_of_the_gas's_atoms_at_its_end_e": -0.39, "barrier_eV": {"r²SCAN+rVV10": 1.09, "rev-vdW-DF2": 1.01, "optB88-vdW": 1.03, "HSE06-D3(BJ)": 1.37, "spread": "0.36 eV (33%)"}, "top_eV": {"r²SCAN+rVV10": 0.51, "rev-vdW-DF2": 0.6, "optB88-vdW": 0.46, "HSE06-D3(BJ)": 0.82, "spread": "0.36 eV (71%)"}, "reaction_energy_eV": {"r²SCAN+rVV10": 0.1, "rev-vdW-DF2": 0.24, "optB88-vdW": 0.08, "HSE06-D3(BJ)": 0.3, "spread": "0.22 eV (220%)"}, "vibrations": "calculated", "log10_prefactor_per_second_at_250_C": 11.8, "notes_on_the_results": {"doubts": ["By r²SCAN+rVV10 at 250 °C its product mostly falls back, so its rate rests on the assumed further step, and would be higher if that is quicker."]}}, "log10_rate_of_the_fastest_reaction_per_site_per_second": {"r²SCAN+rVV10": [-15.2, -14.8, -14.5], "rev-vdW-DF2": [-16.9, -16.2, -15.7], "optB88-vdW": [-15.0, -14.6, -14.4], "HSE06-D3(BJ)": [-17.5, -16.7, -16.1], "spread": [2.5, 2.1, 1.7]}, "other_reactions": [{"equation": "N–H* + RuO₄ → N–RuO₃(OH)*", "r²SCAN+rVV10": {"top_eV": 0.78, "reaction_energy_eV": 0.3}, "notes_on_the_results": {"doubts": ["At 250 °C its product mostly falls back."]}}], "notes_on_the_results": {"doubts": ["In r²SCAN+rVV10 the bound molecule closes the slab's gap, so part of an electron has probably moved between them, and the binding may depend more than usual on the cell and the functional."]}}}, "co_reactant_on_the_clean_surface": {"Ru(0001)": {"cell": "1.01 nm², 64 atoms before the gas, 3×3 k-points and 510 eV", "doubts": ["Some of these results are doubtful; see the notes after them."], "whole_molecule": {"held_by": "2 bonds between its H and the face's Ru", "shortest_distances_Å": {"its H to the face's Ru": 1.7}, "its_most_stretched_bond": "H–H, by 28%", "bader_charge_of_the_bound_molecule_e": -0.07, "binding_energy_eV": {"r²SCAN+rVV10": -0.68, "rev-vdW-DF2": -0.51, "optB88-vdW": -0.43, "spread": "0.25 eV (37%)"}, "vibrations": "calculated", "desorption": {"log10_prefactor_per_second_at_250_C": 14.7, "log10_rate_constant_per_second": {"r²SCAN+rVV10": [7.1, 8.5, 9.5], "rev-vdW-DF2": [9.1, 10.2, 10.9], "optB88-vdW": [10.1, 11.0, 11.6], "spread": [3.0, 2.5, 2.1]}}}, "fastest_reaction_by_r²SCAN+rVV10_at_250_C": {"equation": "H₂ → H* + H*", "doubts": ["Some of these results are doubtful; see the notes after them."], "sort": "scission of its H–H bond", "lengths_at_its_top_Å": {"H–H, parting": 1.17}, "bader_charge_of_the_gas's_atoms_at_its_end_e": -0.56, "barrier_eV": {"r²SCAN+rVV10": 0.02, "rev-vdW-DF2": 0.03, "optB88-vdW": 0.04, "spread": "0.02 eV"}, "top_eV": {"r²SCAN+rVV10": -0.66, "rev-vdW-DF2": -0.48, "optB88-vdW": -0.38, "spread": "0.28 eV (42%)"}, "reaction_energy_eV": {"r²SCAN+rVV10": -1.38, "rev-vdW-DF2": -1.17, "optB88-vdW": -1.04, "spread": "0.34 eV (25%)"}, "vibrations": "calculated", "notes_on_the_results": {"doubts": ["By r²SCAN+rVV10 at 250 °C its H could return within a second, so its rate holds only if that H is carried off."]}}, "log10_rate_of_the_fastest_reaction_per_site_per_second": {"r²SCAN+rVV10": [6.3, 6.2, 6.2], "rev-vdW-DF2": [6.3, 6.2, 6.2], "optB88-vdW": [6.3, 6.2, 6.2], "spread": [0.0, 0.0, 0.0]}, "notes_on_the_results": {"doubts": ["The bound molecule has a bond far longer than in the gas (H–H, by 28%), so it's only loosely called whole."]}}}, "comparison": {"about": "These are calculated steps on ideal slabs, and no forecast of whether or where a film grows, even where the methods agree. A rule that we built on such steps called 22 of 50 published cases of selective deposition rightly (44%), where always saying “no selectivity” gets 25. What follows comes from the same states as the rates above. The precursor's uptake is how often an empty site gains it for at least a second. Where the bound molecule stays that long, every collision is assumed to count, less any that a calculated saddle before that state turns back. Otherwise it's the collisions times the chance of its likeliest reaction that leaves its central atom there. It has a range where a product can fall back or carry that atom off, or where the whole molecule, if it ignored its neighbours, would fill most sites but leaves within a second, as the further step that uses that state up takes a second or no time. Where r²SCAN+rVV10 has a by-product leave within that second, its calculated exit is the further step, and gives no range.", "log10_of_the_precursor's_uptake_on_Ru(0001)_over_that_on_Si₂N₂O": {"r²SCAN+rVV10": ["9.5 to 19.5", "8.4 to 19.0", "7.6 to 18.7"], "rev-vdW-DF2": ["10.5 to 21.2", "9.2 to 20.5", "8.3 to 19.9"], "optB88-vdW": ["8.8 to 19.3", "7.8 to 18.9", "7.1 to 18.6"], "spread": [1.9, 1.6, 1.3]}, "at_250_C": "By r²SCAN+rVV10, on Ru(0001) the precursor binds by 4.8 eV and stays, and is assumed to be taken up at every collision, which is an upper limit, as any barrier on its way in is left out. On Si₂N₂O the precursor is taken up by reacting (O–H* + RuO₄ → O–RuO₃(OH)*), at under 10^-10 s⁻¹, or at about 10^-4 s⁻¹ if that product, which can fall back, is used up at once. Its calculated uptake is at least tenfold faster on Ru(0001) by all 3 methods."}}